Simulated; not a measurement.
{"formula": "Ti2Ni9Ga", "space_group": "P4/mmm", "property": "electric field gradients and quadrupole couplings", "method": {"name": "r²SCAN", "program": "our DFT code", "known_error": "In our tests on 74 crystals, none a known magnet or with a U, 83 quadrupole couplings lay typically 10% from the measured ones, but small ones can be far off, and in four salts with nearly degenerate d orbitals Fe's Mössbauer splittings were mostly 1.6 to 3 times too large."}, "notes": ["The gradients are for atoms at rest. Vzz is the tensor's principal value of largest size. A coupling is the size of eQVzz/h, for the isotope's tabulated quadrupole moment Q (Stone, IAEA, INDC(NDS)-0833, 2021). A site's number counts its element's sites in the structure's order.", "The gradient at Ni1, Ni2, Ni3 and Ni4 is less sure than the known error says. In our repeats of gradients over 0.3 × 10²¹ V/m² that passed our other checks, our DFT code's and VASP's sizes differed by over a quarter at 17 of 48 sites of Ni and 12 of 44 of Ir, against 4% of all others.", "The gradients are those of the magnetic state, whose order, uneven filling of the orbitals or slight distortion can give a site a gradient or an asymmetry that the structure's symmetry forbids. Where it makes a site's atoms differ, the largest is given. An NQR line leaves out the hyperfine field of that order, which would split it."], "caution": "Some of these results are doubtful; see the notes after them.", "structure": {"cell": {"a": 3.565, "c": 10.634}, "sites": [["Ti", "2g", 0, 0, 0.33], ["Ni", "1c", 0.5, 0.5, 0], ["Ni", "2e", 0, 0.5, 0.5], ["Ni", "2h", 0.5, 0.5, 0.332], ["Ni", "4i", 0, 0.5, 0.1649], ["Ga", "1a", 0, 0, 0]], "relaxed_in": "r²SCAN", "starting_structure": "a calculated one from the Alexandria database"}, "values": {"sites": {"Ti": {"Vzz_1e21_V_per_m2": 0.27, "asymmetry": 0.0, "isotope": "49Ti", "quadrupole_coupling_size_MHz": 1.62, "highest_NQR_line_MHz": 0.348}, "Ni1": {"Vzz_1e21_V_per_m2": -1.94, "asymmetry": 0.0, "isotope": "61Ni", "quadrupole_coupling_size_MHz": 7.61, "highest_NQR_line_MHz": 3.8}, "Ni2": {"Vzz_1e21_V_per_m2": -2.92, "asymmetry": 0.07, "isotope": "61Ni", "quadrupole_coupling_size_MHz": 11.5, "highest_NQR_line_MHz": 5.73}, "Ni3": {"Vzz_1e21_V_per_m2": -3.72, "asymmetry": 0.0, "isotope": "61Ni", "quadrupole_coupling_size_MHz": 14.6, "highest_NQR_line_MHz": 7.28}, "Ni4": {"Vzz_1e21_V_per_m2": -3.21, "asymmetry": 0.11, "isotope": "61Ni", "quadrupole_coupling_size_MHz": 12.6, "highest_NQR_line_MHz": 6.3}, "Ga": {"Vzz_1e21_V_per_m2": 0.19, "asymmetry": 0.0, "Vzz_axis": "along c", "isotope": "69Ga", "quadrupole_coupling_size_MHz": 0.802, "highest_NQR_line_MHz": 0.401}}}, "ground_state": {"method": "r²SCAN", "program": "our DFT code", "energy_above_hull_meV_per_atom": 1, "magnetic_order": "ferromagnetic", "kind_of_order_is_decided_in_this_method": false}, "notes_on_the_results": {"notes": ["At Ga, a coarser mesh of k-points changes the gradient by 14%.", "By Löwdin's projections, Ga's p orbital along the axis of Vzz holds 0.92 electrons, and the two across it 0.88 each on average. These counts move charge from anions to cations, so they compare only between sites with like neighbours, and to about 0.03 electron. In our tests an imbalance of under 0.2 electron followed the gradient poorly.", "At Ti, Ni1, Ni2, Ni3 and Ni4, a coarser mesh of k-points may change the gradient by up to a quarter, or by 0.04 × 10²¹ V/m² where it is small.", "The remaining notes are on the crystal's structure and ground state.", "The magnetic order is undecided, since the lowest states are too close to rank with confidence. DFT often gives a metal weak moments that the real one lacks, so this one's may not be real."]}, "run_times": {"this_property": ["Our DFT code, r²SCAN single point with electric field gradients, 2 runs (12 atoms, spin-polarised): 38 s (726 k-points) and 67 s (1,296 k-points) on 16 vCPUs (AMD EPYC).", "Our DFT code, r²SCAN single point (12 atoms, 784 k-points, spin-polarised): 50 s on 16 vCPUs (AMD EPYC).", "Together these used 41 vCPU-minutes."]}}